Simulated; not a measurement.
{"material": "amorphous Zn₆₅Ge₂₅W₁₀ oxide", "nominal_atomic_percent": {"Ge": 10.2, "O": 59.18, "W": 4.08, "Zn": 26.53}, "how_its_cells_were_made": "The learned potential PET-MAD-S 1.6 cooled 6 melts of about 98 atoms (starting temperature 3000 to 3900 K) at 66 to 86 K/ps, with its pressure corrected to DFT's, to 45% of their starting temperature, and then to 300 K in a few ps. VASP, in r²SCAN+rVV10 without spin, then relaxed each glass's atoms and volume at 0 K. Springs kept the hot anions from pairing. So fast a quench leaves more disorder than a real glass has, and the composition may really crystallise or unmix.", "cell": "Number 2 of 6. One cell's values scatter about the glass's.", "atoms_in_the_cell": {"Ge": 10, "O": 58, "W": 4, "Zn": 26}, "structure": {"method": "A learned potential's quench, last relaxed in r²SCAN+rVV10 by our DFT code.", "cubic_cell_side_angstrom": 10.814, "positions_angstrom": {"Ge": [[7.44, 10.42, 10.67], [3.52, 1.04, 1.12], [0.31, 9.04, 7.84], [7.08, 7.78, 4.22], [5.69, 10.64, 8.04], [9.14, 2.63, 4.7], [3.01, 9.02, 7.68], [1.02, 1.77, 10.6], [5.72, 5.32, 9.59], [10.64, 5.34, 0.02]], "O": [[6.51, 0.97, 3.37], [4.57, 5.02, 0.06], [1.42, 5.65, 10.14], [10.26, 9.47, 2.04], [3.88, 2.49, 3.87], [10.48, 2.67, 5.86], [6.01, 1.47, 8.37], [9.94, 10.31, 7.13], [6.05, 9.85, 9.63], [0.87, 0.43, 4.33], [4.91, 5.7, 8.09], [9.39, 1.84, 3.16], [1.6, 7.81, 7.55], [9.67, 6.76, 10.27], [4.14, 8.34, 6.52], [7.05, 6.42, 10.0], [3.5, 3.06, 8.69], [8.2, 9.04, 4.78], [3.47, 8.32, 9.28], [2.32, 1.03, 2.4], [4.42, 10.36, 1.23], [8.61, 5.28, 7.93], [8.7, 2.37, 8.43], [1.63, 3.24, 0.54], [1.39, 3.14, 3.96], [10.62, 0.94, 0.67], [9.93, 3.91, 10.16], [7.23, 7.8, 7.87], [1.65, 10.25, 7.25], [3.67, 10.78, 4.71], [6.61, 10.14, 6.66], [2.55, 0.83, 10.46], [8.86, 10.03, 9.75], [5.85, 3.48, 6.11], [6.51, 6.65, 5.41], [9.73, 7.83, 7.76], [3.04, 4.66, 5.67], [7.95, 1.72, 5.62], [7.93, 6.92, 2.92], [2.76, 8.02, 3.62], [4.38, 7.57, 1.28], [2.25, 1.96, 6.11], [7.29, 9.44, 1.28], [1.58, 7.75, 1.03], [0.4, 5.46, 4.96], [7.4, 1.29, 0.26], [4.63, 2.36, 0.84], [7.57, 3.78, 1.37], [6.49, 3.77, 9.36], [8.52, 4.23, 4.33], [0.91, 4.28, 7.42], [5.7, 8.74, 3.72], [0.61, 1.7, 8.87], [3.95, 10.63, 7.94], [5.64, 4.39, 3.42], [0.64, 9.15, 9.56], [10.47, 5.22, 1.77], [2.72, 5.35, 2.45]], "W": [[2.86, 7.16, 2.08], [2.56, 1.3, 4.36], [8.5, 6.77, 8.77], [1.23, 4.14, 5.65]], "Zn": [[5.6, 4.05, 1.51], [3.79, 4.5, 3.88], [7.74, 1.93, 2.08], [7.29, 0.02, 4.91], [10.27, 3.46, 8.26], [9.54, 0.71, 8.7], [5.56, 7.19, 7.07], [4.06, 8.9, 4.72], [10.7, 0.42, 2.65], [4.25, 4.03, 7.14], [8.81, 8.41, 2.16], [8.11, 3.11, 10.3], [8.6, 5.02, 2.5], [0.34, 0.74, 6.18], [2.82, 4.27, 10.12], [5.88, 10.19, 2.45], [5.76, 2.47, 4.37], [6.79, 4.82, 5.01], [4.52, 8.99, 10.68], [1.12, 4.01, 2.29], [2.57, 1.36, 8.08], [5.1, 2.41, 9.76], [7.17, 2.64, 7.31], [10.5, 9.75, 0.21], [1.75, 7.5, 9.74], [8.33, 9.1, 6.78]]}}, "density": {"method": "The volume that VASP's r²SCAN+rVV10 gave after the learned potential's quench.", "known_error": "It was 4% from the measured density (root mean square) in 45 oxide glasses and dense films.", "g_per_cm3": 5.37}, "thermal_conductivity": {"method": "Calculated by the harmonic theory of Allen and Feldman, in r²SCAN+rVV10 without spin, by our plane-wave PAW DFT code. That relaxed the cell's atoms again at its volume, to 0.003 eV/Å, and found its force constants by perturbation theory, at 500 eV and Γ. They were interpolated to 4×4×4 wavevectors, with the long-ranged forces of the Born charges. A mode's diffusivity sums its couplings to the others by the heat flux, and we gave that sum's delta function a Gaussian's standard deviation of 1 meV, which is four spacings of the lower half of the modes. The modes have Bose–Einstein statistics, and the structure is frozen at every temperature. Anharmonicity, the long free paths of sound waves, any electrons' heat and a film's interfaces are left out.", "known_error": "It usually reads low, and it failed its check on films. For about 55 bulk oxide glasses at room temperature, it gave a median 0.8 of the measured value, and 0.65 to 1.1 for eight in ten. About a quarter of those were measured as diffusivities, which we multiplied by our own heat capacities. For 19 oxide and nitride films the median was 0.8 too, but that range was 0.5 to 1.6, and it predicted the changes between one laboratory's films no better than assuming none. In–Zn and In–Ga–Zn oxides read 0.45 to 0.75, and no oxide of Hf or Zr could be checked. Other temperatures are nearly unchecked, and the cold values can be much lower still, as Si₃N₄'s was at 100 K.", "at_300_k_w_per_m_k": 0.622, "along_x_y_and_z_at_300_k_w_per_m_k": [0.677, 0.546, 0.644], "by_temperature_w_per_m_k": {"100 K": 0.381, "150 K": 0.483, "200 K": 0.548, "250 K": 0.591, "300 K": 0.622, "400 K": 0.661, "500 K": 0.682, "600 K": 0.695}}, "dielectric_response": {"method": "Perturbation theory in r²SCAN+rVV10 by our DFT code, on a shifted 2×2×2 mesh, with the ions' part from the harmonic modes at Γ. One soft mode can dominate that part in a cell.", "known_error": "These weren't themselves checked against measurements. In 356 oxide cells both constants were a median 2% above those of a method in VASP, whose static constant erred by about 25% against measured oxides. That one was 1.6 to 1.8 times too high for five of nine films with much La or Zr, and only 0.4 to 0.6 of the four highest measured constants, those of Nb₂O₅, SrTa₂O₆, LaLuO₃ and a bismuth borate.", "electronic_dielectric_constant": 3.58, "static_dielectric_constant": 10.0, "mean_born_charges_e": {"Ge": 3.32, "O": -1.88, "W": 4.94, "Zn": 2.16}}, "run_times": ["r²SCAN+rVV10 relaxation, perturbation theory with a field and Allen–Feldman sums in our DFT code (98 atoms): 591 s on 16 vCPUs (AMD EPYC)."]}